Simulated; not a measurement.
{"material": "Ag(111) on Nb₂C(01−12) (anti-CdI₂ structure)", "family": "metal films on conducting carbides and nitrides", "design": {"metal": "Ag(111)", "substrate": "Nb2C(01-12)"}, "interface": "Ag(111) on Nb₂C(01−12) (anti-CdI₂ structure)", "metal_structure": "fcc", "model": "A clean film on a clean face, at 0 K. It is strained to a common cell with at least six of its atoms to a layer, and never to a smaller one or a multiple of that, even where the two lattices match, so it usually meets the face at many different sites. The work of adhesion is the work to part them, or twice the metal's surface energy if that is less. The contact angle follows from it by the Young–Dupré equation.", "method": "r²SCAN+rVV10 with PAW at 450 eV, in the DFT code. The learned potential PET-MAD searched for the face's reconstruction and the film's placing, and DFT relaxed the lowest that it found, with the ceramic's lower half held and the film's outer layers rigid. There is no dipole correction. Each material's crystal and surface energy, and an insulator's band edges, were calculated once beforehand, and aren't among this design's timed runs.", "check_against_measurements": {"summary": "The work of adhesion was compared with published wetting, mostly read at second hand (Samsonov 1980, Xiao 1996, Nicholas 1998, Frage 2002, and others). Nearly all is of liquid drops, whose works were divided by 0.78, the median ratio of the liquids' measured tensions to the calculated surface energies. Only six pairs on these crystals were scored, too few for a verdict. Changes between Ag, Cu, Co and Ni on TiN were 0.89 J/m² off, against 1.68 for predicting none. The one change of substrate was 2.7 J/m² off, against a single doubtful angle for Co on ZrN, so the least change is supported only for a change of metal. On TiN and TiC, Ag, Cu, Co and Sn came out 0.5 to 1.2 J/m² too high. Pairs that reacted in the laboratory or were disputed were left out, though some are allowed here, such as Co on TiC. The angle was not scored, and the height is unchecked. Those six are all on the rock salt structure. Two that were found later, Cu on Mo₂C and Ag on Ti₂SnC, were missed by 0.1 and 0.2 J/m². The second was calculated to wet fully, so its value is just twice silver's surface energy. The other structures are unchecked, as are films of Sb, Bi and compounds.", "properties": {"work of adhesion": {"bar": "missed, with an error in a change of 1.30 J/m² where at most 0.45 was allowed, on 4 independent changes where 8 were needed", "least_change_taken_as_resolved": "1.5 J/m²"}}}, "caution": "Some of these results are doubtful; see the notes after them.", "work_of_adhesion_J_per_m2": 2.41, "work_to_part_J_per_m2": 2.41, "work_to_part_before_sides_relax_J_per_m2": 3.04, "work_to_part_by_PET_MAD_J_per_m2": 1.89, "given_back_as_sides_relax_J_per_m2": {"film": 0.56, "ceramic": 0.07}, "contact_angle_degrees": 18, "metal_surface_energy_J_per_m2": 1.24, "ceramic_surface_energy_mean_of_both_faces_J_per_m2": 2.98, "first_layer_above_highest_ceramic_atom_angstrom": 2.01, "first_layer_to_nearest_ceramic_atom": {"Ag–Nb": {"least_angstrom": 2.71, "mean_angstrom": 2.89, "film_atoms": 16, "film_atoms_near_the_least": 15, "near_means_within_angstrom": 0.35}, "Ag–C": {"least_angstrom": 2.44, "mean_angstrom": 3.26, "film_atoms": 16, "film_atoms_near_the_least": 4, "near_means_within_angstrom": 0.35}}, "in_the_top_angstrom_of_a_cell_of_the_bare_face": "2 Nb and 1 C", "area_angstrom2": 114.9, "film_principal_strains": [0.0393, -0.0389], "angle_as_laid_between_film_shortest_in_plane_bond_and_face_shortest_repeat_degrees": 18.6, "k_mesh": [3, 2, 1], "crystals": ["Nb₂C is indexed in P-3m1, with a = 3.127 Å, c = 4.972 Å, as DFT relaxed it. It started from the Materials Project's entry mp-2318, which PET-MAD relaxed first."], "structure_relaxed_by_PET_MAD": {"cell_angstrom": [[-6.254, 7.352, 0.0], [-9.381, -7.352, 0.0], [0.0, 0.0, 28.172]], "elements": ["Nb", "Nb", "Nb", "Nb", "Nb", "C", "C", "C", "C", "C", "Nb", "Nb", "Nb", "Nb", "Nb", "Nb", "Nb", "Nb", "Nb", "Nb", "C", "C", "C", "C", "C", "Nb", "Nb", "Nb", "Nb", "Nb", "Nb", "Nb", "Nb", "Nb", "Nb", "C", "C", "C", "C", "C", "Nb", "Nb", "Nb", "Nb", "Nb", "Nb", "Nb", "Nb", "Nb", "Nb", "C", "C", "C", "C", "C", "Nb", "Nb", "Nb", "Nb", "Nb", "Nb", "Nb", "Nb", "Nb", "Nb", "C", "C", "C", "C", "C", "Nb", "Nb", "Nb", "Nb", "Nb", "Ag", "Ag", "Ag", "Ag", "Ag", "Ag", "Ag", "Ag", "Ag", "Ag", "Ag", "Ag", "Ag", "Ag", "Ag", "Ag", "Ag", "Ag", "Ag", "Ag", "Ag", "Ag", "Ag", "Ag", "Ag", "Ag", "Ag", "Ag", "Ag", "Ag", "Ag", "Ag", "Ag", "Ag", "Ag", "Ag", "Ag", "Ag", "Ag", "Ag", "Ag", "Ag", "Ag", "Ag", "Ag", "Ag", "Ag", "Ag", "Ag", "Ag", "Ag", "Ag", "Ag", "Ag", "Ag", "Ag", "Ag", "Ag", "Ag", "Ag", "Ag", "Ag", "Ag", "Ag"], "positions_angstrom": [[-4.689, -1.923, 5.5], [-7.816, 5.429, 5.5], [-4.689, 5.429, 5.5], [-10.943, -1.923, 5.5], [-7.816, -1.923, 5.5], [-6.252, -3.408, 5.636], [-9.379, 3.944, 5.636], [-6.252, 3.944, 5.636], [-12.506, -3.408, 5.636], [-9.379, -3.408, 5.636], [-10.942, 2.507, 6.082], [-7.815, 2.507, 6.082], [-4.688, 2.507, 6.082], [-10.942, -4.845, 6.082], [-7.815, -4.845, 6.082], [-12.507, 0.142, 7.195], [-9.38, 0.142, 7.195], [-6.253, 0.142, 7.195], [-3.126, 0.142, 7.195], [-9.38, -7.21, 7.195], [-4.69, -1.37, 7.532], [-7.817, 5.982, 7.532], [-14.071, -1.37, 7.532], [-10.944, -1.37, 7.532], [-7.817, -1.37, 7.532], [-6.254, -2.864, 7.851], [-9.38, 4.488, 7.851], [-6.254, 4.488, 7.851], [-12.507, -2.864, 7.851], [-9.38, -2.864, 7.851], [-10.944, 2.136, 9.018], [-7.817, 2.136, 9.018], [-4.69, 2.136, 9.018], [-10.944, -5.215, 9.018], [-7.817, -5.215, 9.018], [-12.508, 0.628, 9.327], [-9.381, 0.628, 9.327], [-6.254, 0.628, 9.327], [-3.127, 0.628, 9.327], [-9.381, -6.724, 9.327], [-4.694, -0.871, 9.654], [-1.556, -0.878, 9.66], [-14.065, -0.877, 9.649], [-10.943, -0.874, 9.66], [-7.821, -0.866, 9.65], [-6.259, -3.214, 10.792], [-9.389, 4.15, 10.821], [-6.253, 4.121, 10.814], [-12.496, -3.249, 10.812], [-9.377, -3.228, 10.795], [-10.954, 2.639, 11.141], [-7.83, 2.64, 11.157], [-4.684, 2.617, 11.152], [-10.933, -4.742, 11.141], [-7.81, -4.72, 11.147], [-12.51, 1.102, 11.488], [-9.395, 1.126, 11.475], [-6.258, 1.124, 11.457], [-3.117, 1.09, 11.472], [-9.361, -6.248, 11.463], [-4.706, -1.202, 12.771], [-7.797, 6.14, 12.762], [-14.023, -1.309, 12.67], [-10.931, -1.255, 12.723], [-7.855, -1.231, 12.684], [-6.283, -2.654, 12.953], [-9.402, 4.689, 12.996], [-6.236, 4.634, 12.988], [-12.466, -2.764, 13.002], [-9.378, -2.703, 12.982], [-10.994, 3.222, 13.188], [-7.85, 3.231, 13.222], [-4.684, 3.149, 13.229], [-10.879, -4.207, 13.198], [-7.811, -4.154, 13.214], [-4.68, 2.282, 15.828], [-2.162, 1.283, 15.24], [-6.58, 0.709, 14.414], [-4.304, -0.506, 15.569], [-7.905, 5.907, 15.652], [-5.244, 5.213, 15.565], [-9.421, -1.556, 15.385], [-6.561, -2.189, 15.392], [-10.015, 3.92, 15.718], [-7.352, 2.982, 15.896], [-11.937, -3.12, 15.626], [-9.175, -4.32, 15.726], [-12.501, 2.332, 15.554], [-9.601, 1.072, 14.575], [-15.143, 0.603, 14.427], [-12.338, -0.334, 15.128], [-5.799, 3.597, 18.054], [-3.062, 2.676, 17.992], [-8.364, 1.637, 17.991], [-5.622, 0.76, 17.927], [-2.789, -0.085, 17.927], [-6.276, 6.35, 17.935], [-10.637, -0.1, 17.549], [-7.864, -1.031, 17.718], [-5.104, -1.979, 17.903], [-8.574, 4.471, 18.035], [-12.922, -1.886, 17.928], [-10.175, -2.826, 17.943], [-7.444, -3.764, 17.902], [-11.01, 2.596, 17.976], [-9.826, -5.666, 17.98], [-13.376, 0.812, 17.791], [-7.011, 4.821, 20.319], [-4.275, 3.902, 20.319], [-9.356, 2.983, 20.319], [-6.62, 2.064, 20.319], [-3.884, 1.145, 20.319], [-1.148, 0.226, 20.319], [-11.701, 1.145, 20.319], [-8.965, 0.226, 20.319], [-6.229, -0.693, 20.319], [-3.493, -1.612, 20.319], [-14.046, -0.693, 20.319], [-11.31, -1.612, 20.319], [-8.574, -2.531, 20.319], [-5.838, -3.45, 20.319], [-10.92, -4.369, 20.319], [-8.183, -5.288, 20.319], [-4.926, 2.37, 22.672], [-2.19, 1.451, 22.672], [-7.271, 0.532, 22.672], [-4.535, -0.387, 22.672], [-8.053, 6.046, 22.672], [-5.317, 5.127, 22.672], [-9.617, -1.306, 22.672], [-6.88, -2.225, 22.672], [-10.398, 4.208, 22.672], [-7.662, 3.289, 22.672], [-11.962, -3.144, 22.672], [-9.226, -4.063, 22.672], [-12.744, 2.37, 22.672], [-10.007, 1.451, 22.672], [-15.089, 0.532, 22.672], [-12.353, -0.387, 22.672]]}, "structure_relaxed_by_DFT": {"cell_angstrom": [[-6.254, 7.352, 0.0], [-9.381, -7.352, 0.0], [0.0, 0.0, 28.172]], "elements": ["Nb", "Nb", "Nb", "Nb", "Nb", "C", "C", "C", "C", "C", "Nb", "Nb", "Nb", "Nb", "Nb", "Nb", "Nb", "Nb", "Nb", "Nb", "C", "C", "C", "C", "C", "Nb", "Nb", "Nb", "Nb", "Nb", "Nb", "Nb", "Nb", "Nb", "Nb", "C", "C", "C", "C", "C", "Nb", "Nb", "Nb", "Nb", "Nb", "Nb", "Nb", "Nb", "Nb", "Nb", "C", "C", "C", "C", "C", "Nb", "Nb", "Nb", "Nb", "Nb", "Nb", "Nb", "Nb", "Nb", "Nb", "C", "C", "C", "C", "C", "Nb", "Nb", "Nb", "Nb", "Nb", "Ag", "Ag", "Ag", "Ag", "Ag", "Ag", "Ag", "Ag", "Ag", "Ag", "Ag", "Ag", "Ag", "Ag", "Ag", "Ag", "Ag", "Ag", "Ag", "Ag", "Ag", "Ag", "Ag", "Ag", "Ag", "Ag", "Ag", "Ag", "Ag", "Ag", "Ag", "Ag", "Ag", "Ag", "Ag", "Ag", "Ag", "Ag", "Ag", "Ag", "Ag", "Ag", "Ag", "Ag", "Ag", "Ag", "Ag", "Ag", "Ag", "Ag", "Ag", "Ag", "Ag", "Ag", "Ag", "Ag", "Ag", "Ag", "Ag", "Ag", "Ag", "Ag", "Ag", "Ag"], "positions_angstrom": [[-4.689, -1.923, 5.5], [-7.816, 5.429, 5.5], [-4.689, 5.429, 5.5], [-10.943, -1.923, 5.5], [-7.816, -1.923, 5.5], [-6.252, -3.408, 5.636], [-9.379, 3.944, 5.636], [-6.252, 3.944, 5.636], [-12.506, -3.408, 5.636], [-9.379, -3.408, 5.636], [-10.942, 2.507, 6.082], [-7.815, 2.507, 6.082], [-4.688, 2.507, 6.082], [-10.942, -4.845, 6.082], [-7.815, -4.845, 6.082], [-12.507, 0.142, 7.195], [-9.38, 0.142, 7.195], [-6.253, 0.142, 7.195], [-3.126, 0.142, 7.195], [-9.38, -7.21, 7.195], [-4.69, -1.37, 7.532], [-7.817, 5.982, 7.532], [-14.071, -1.37, 7.532], [-10.944, -1.37, 7.532], [-7.817, -1.37, 7.532], [-6.254, -2.864, 7.851], [-9.38, 4.488, 7.851], [-6.254, 4.488, 7.851], [-12.507, -2.864, 7.851], [-9.38, -2.864, 7.851], [-10.944, 2.136, 9.018], [-7.817, 2.136, 9.018], [-4.69, 2.136, 9.018], [-10.944, -5.215, 9.018], [-7.817, -5.215, 9.018], [-12.508, 0.628, 9.327], [-9.381, 0.628, 9.327], [-6.254, 0.628, 9.327], [-3.127, 0.628, 9.327], [-9.381, -6.724, 9.327], [-4.693, -0.873, 9.638], [-1.56, -0.877, 9.638], [-14.069, -0.877, 9.642], [-10.948, -0.872, 9.646], [-7.825, -0.868, 9.636], [-6.257, -3.182, 10.79], [-9.389, 4.164, 10.793], [-6.249, 4.135, 10.792], [-12.493, -3.227, 10.793], [-9.367, -3.201, 10.778], [-10.952, 2.666, 11.108], [-7.825, 2.66, 11.106], [-4.682, 2.639, 11.11], [-10.925, -4.708, 11.102], [-7.81, -4.693, 11.12], [-12.513, 1.134, 11.488], [-9.392, 1.151, 11.462], [-6.259, 1.138, 11.438], [-3.121, 1.124, 11.436], [-9.373, -6.225, 11.463], [-4.675, -1.159, 12.742], [-7.774, 6.139, 12.673], [-14.031, -1.273, 12.626], [-10.945, -1.21, 12.663], [-7.833, -1.17, 12.66], [-6.269, -2.623, 12.946], [-9.395, 4.699, 12.953], [-6.236, 4.631, 12.972], [-12.468, -2.743, 12.973], [-9.355, -2.646, 12.95], [-11.001, 3.232, 13.168], [-7.865, 3.218, 13.172], [-4.677, 3.151, 13.19], [-10.851, -4.158, 13.155], [-7.808, -4.142, 13.198], [-4.626, 2.229, 15.784], [-2.683, 0.949, 14.305], [-6.483, 0.748, 14.289], [-4.457, -0.653, 15.616], [-8.043, 5.922, 15.569], [-5.411, 5.2, 15.415], [-9.488, -1.64, 15.238], [-6.643, -2.218, 15.324], [-9.955, 3.772, 15.674], [-7.295, 2.952, 15.811], [-12.083, -3.061, 15.477], [-9.306, -4.352, 15.635], [-12.519, 2.368, 15.496], [-9.482, 1.034, 14.468], [-15.404, 0.592, 14.368], [-12.506, -0.244, 14.927], [-5.816, 3.619, 17.923], [-3.073, 2.73, 17.87], [-8.465, 1.639, 17.831], [-5.71, 0.755, 17.822], [-2.853, -0.042, 17.808], [-6.345, 6.363, 17.786], [-10.728, -0.088, 17.246], [-7.948, -1.036, 17.63], [-5.176, -2.024, 17.842], [-8.601, 4.49, 17.917], [-12.999, -1.85, 17.771], [-10.257, -2.794, 17.79], [-7.533, -3.761, 17.758], [-11.093, 2.572, 17.881], [-9.886, -5.663, 17.873], [-13.442, 0.827, 17.691], [-7.081, 4.827, 20.152], [-4.345, 3.908, 20.152], [-9.426, 2.989, 20.152], [-6.69, 2.07, 20.152], [-3.954, 1.151, 20.152], [-1.218, 0.232, 20.152], [-11.772, 1.151, 20.152], [-9.036, 0.232, 20.152], [-6.3, -0.687, 20.152], [-3.563, -1.606, 20.152], [-14.117, -0.687, 20.152], [-11.381, -1.606, 20.152], [-8.645, -2.525, 20.152], [-5.909, -3.444, 20.152], [-10.99, -4.363, 20.152], [-8.254, -5.282, 20.152], [-4.997, 2.376, 22.505], [-2.26, 1.457, 22.505], [-7.342, 0.538, 22.505], [-4.606, -0.381, 22.505], [-8.124, 6.052, 22.505], [-5.387, 5.133, 22.505], [-9.687, -1.3, 22.505], [-6.951, -2.219, 22.505], [-10.469, 4.214, 22.505], [-7.733, 3.295, 22.505], [-12.032, -3.138, 22.505], [-9.296, -4.057, 22.505], [-12.814, 2.376, 22.505], [-10.078, 1.457, 22.505], [-15.159, 0.538, 22.505], [-12.423, -0.381, 22.505]]}, "notes_on_the_results": {"warnings": ["The first layer has been pulled out of shape. For 1 of its 16 Ag, the nearest atom of the film's other layers is 3.75 Å away, against 2.85 Å as it was laid. Parting the film just behind that layer wasn't calculated."]}, "run_times": ["search of a film's placings with PET-MAD (139 atoms): 70 s on 16 vCPUs (Intel Xeon).", "r²SCAN+rVV10 relaxation of a slab, 5 runs (64 to 139 atoms): 43 to 1,676 s each on 16 vCPUs (AMD EPYC)."]}